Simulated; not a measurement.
{"formula": "MgSiO3", "space_group": "Pnma", "property": "quasiparticle band gap", "method": {"name": "G₀W₀ from r²SCAN, without phonons or spin–orbit coupling", "program": "dft", "known_error": "In our tests on 11 crystals to which it gave over 7 eV, G₀W₀ from r²SCAN missed the measured band gap by 0.45 eV on average and by up to 0.9, and was too wide in all five oxides and too narrow in three of four fluorides."}, "notes": ["Excitons absorb light below this gap: by some tens of meV in a covalent semiconductor, by up to several tenths of an eV in an oxide, and by 1 to 4 eV where molecular ions or separate groups, such as NO₂⁻ or VO₄³⁻, hold them.", "The DFT code gives the quasiparticle levels, and our own scripts extrapolate them in plane waves and k-points and interpolate them onto a denser mesh of k-points.", "Coordinates of k are in the reciprocal axes of the conventional cell.", "The remaining notes are on the crystal's structure and ground state.", "The measured crystal that matches it was made under high pressure, and may be only metastable at normal pressure.", "A real form can lie above another if it is made at high pressure or temperature. DFT can also misrank two forms, as r²SCAN puts rutile above anatase, and hcp Co above bcc."], "caution": "Some of these results are doubtful; see the notes after them.", "structure": {"cell": {"a": 4.933, "b": 6.899, "c": 4.774}, "sites": [["Mg", "4c", 0.0576, 0.25, 0.4849], ["Si", "4a", 0, 0, 0], ["O", "4c", 0.466, 0.25, 0.6034], ["O", "8d", 0.2015, 0.5534, 0.6965]], "relaxed_in": "r²SCAN", "starting_structure": "a measured one from the Crystallography Open Database"}, "values": {"band_gap_eV": 9.53, "gap_type": "indirect", "valence_top_at": "near k = (0, 0.33, 0)", "conduction_bottom_at": "Γ", "least_direct_gap_eV": 9.62, "least_direct_gap_at": "Γ", "numerical_error_eV": 0.07, "quasiparticle_weight_at_valence_top": 0.82, "quasiparticle_weight_at_conduction_bottom": 0.86, "gap_between_the_same_states_in_r²SCAN_eV": 6.89, "gap_between_the_same_states_with_bare_exchange_eV": 17.4}, "measured": ["Measured on MgSiO3 (enstatite, Pbca): band gap 8.8 eV (300 K, normal-incidence specular reflectance)."], "ground_state": {"method": "r²SCAN", "program": "dft", "energy_above_hull_meV_per_atom": 201, "band_gap_eV": 6.88, "magnetic_order": "none"}, "notes_on_the_results": {"notes": ["Those differ slightly, which adds to the error of any difference between the runs, and can by itself fail a check.", "On 32 k-points, with the screening and the empty bands cut off at 100 eV, G₀W₀'s gap is an unconverged 9.08 eV. Extrapolating the mesh, from 16 and 32 points, changes that by 0.00 eV. Extrapolating the basis, by runs with harder PAW files and cutoffs of up to 260 eV on a coarser mesh, and by a remainder that is fitted to higher cutoffs in small cells, changes it by +0.45 eV. An edge lies between the mesh's points, where the correction is interpolated. The numerical error is about ±0.07 eV, mostly from the basis.", "Leaving out phonons usually makes so wide a gap wider than the real one, but G₀W₀ itself can fall short here, and the two errors then partly cancel: against measured gaps with the phonons' narrowing removed, G₀W₀ from r²SCAN was 0.3 eV too narrow in MgO and 0.9 in LiF.", "The remaining notes are on the crystal's structure and ground state.", "The crystal lies 201 meV per atom above another structure of this formula, a measured one (COD 1548551) in space group P2_1/c."]}, "run_times": {"this_property": ["G₀W₀@r²SCAN quasiparticle energies with their ground state, 3 runs (20 atoms, 433 bands, 100 eV screening cutoff): from 8 s (4 k-points) to 29 s (32 k-points) on 4 vCPUs (AMD EPYC), summing to 53 s.", "G₀W₀@r²SCAN quasiparticle energies with their ground state, 3 runs (20 atoms, 4 k-points): from 75 s (461 bands, 105 eV screening cutoff) to 27 min (1,611 bands, 260 eV screening cutoff) on 4 vCPUs (AMD EPYC), summing to 31 min.", "r²SCAN single point with band energies (20 atoms, 72 k-points, bands at 7 k-points): 7 s on 4 vCPUs (AMD EPYC).", "Together these used 2.1 vCPU-hours."]}}